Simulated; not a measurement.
{"formula": "Y4PtTeS2", "space_group": "P2/m", "property": "band gap", "method": {"name": "HSE06, without phonons or spin–orbit coupling", "program": "dft", "known_error": "In our tests HSE06 closed several narrow gaps, of up to 0.3 eV, and an optical one of 0.75 eV. A zero can also be false where the real crystal has a lower symmetry."}, "notes": ["The calculation keeps the crystal's symmetry, so it could miss a gap that needs orbitals or charges to order, or atoms to pair."], "values": {"band_gap_eV": 0.0, "band_gap_with_spin_orbit_eV": null}, "structure": {"cell": {"a": 7.127, "b": 4.001, "c": 7.156, "beta": 108.73}, "sites": [["Y", "2m", 0.2243, 0, 0.7267], ["Y", "2n", 0.231, 0.5, 0.251], ["Pt", "1a", 0, 0, 0], ["Te", "1e", 0.5, 0.5, 0], ["S", "1f", 0, 0.5, 0.5], ["S", "1g", 0.5, 0, 0.5]], "relaxed_in": "r²SCAN", "starting_structure": "a calculated one from the Alexandria database"}, "ground_state": {"method": "r²SCAN", "program": "dft", "energy_above_hull_meV_per_atom": 83, "band_gap_eV": 0.0, "band_gap_with_spin_orbit_eV": 0.0, "magnetic_order": "none"}, "notes_on_the_results": {"notes": ["HSE06 with spin–orbit coupling wasn't run, since so plain a metal would have no gap with it either."]}, "run_times": {"this_property": ["HSE06 single point with band energies (8 atoms, 80 k-points, bands at 13 k-points): 20 s on 16 vCPUs (AMD EPYC).", "HSE06 single point (8 atoms, 80 k-points): 20 s on 16 vCPUs (AMD EPYC).", "Together these used 11 vCPU-minutes."]}}